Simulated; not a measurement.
{"series": "CCCHCCF* → CCCHCC* + F*, on the clean faces of conductors", "what_changes": "the face", "about": "These values are gathered from the members' own records, and the series may have further members that aren't given here. A pair of members is compared in the methods that have both. The methods disagree on it if two put it in opposite orders, each by more than any stated margin, and it's otherwise too close to tell if one is within that margin. Signs are counted likewise. A percentage is null where the mean size is within the margin. Agreement between methods doesn't show that they're right.", "quantities": [{"quantity": "the reaction's energy, in eV", "methods_and_checks": ["Plane-wave PAW DFT. rev-vdW-DF2 made the structures and vibrations, from starts that learned potentials proposed, and r²SCAN+rVV10, optB88-vdW and RPBE are single points on those structures. optB88-vdW is close kin to rev-vdW-DF2, so their agreement shows little, and RPBE has no dispersion, so it binds large fragments too weakly. A star marks what is adsorbed. Each fragment is alone in its cell on a clean face, where a film that grows is crowded and rough. Energies are electronic, with no zero-point energy unless they say so. Against 9 binding energies of H, O and small molecules on Ru, Rh and Ir, derived from measurements, the mean absolute error was 0.33 eV (29% of the mean size) in rev-vdW-DF2, 0.49 (43%) in r²SCAN+rVV10, 0.33 (29%) in optB88-vdW and 0.29 (25%) in RPBE. In rev-vdW-DF2, all of them were too strong. RPBE's error is mostly that of NH₃ and two alkanes, which it binds too weakly or not at all. In rev-vdW-DF2, 7 differences between them of over 0.2 eV (0.61 on average) were 25% off, and 100% had the right sign. So rev-vdW-DF2 missed our pass mark (0.2 eV and 25%, with differences under 50% off and 85% right in sign). Trends between faces are barely tested. No measured case had a halogen, a precursor or a large ligand, or was on Mo or a compound."], "members": [{"member": "θ-CuAl₂(001)", "rev-vdW-DF2": -1.38, "r²SCAN+rVV10": -1.46, "optB88-vdW": -1.45, "RPBE": -1.42}, {"member": "θ-CuAl₂(101)", "rev-vdW-DF2": -1.75, "r²SCAN+rVV10": -1.88, "optB88-vdW": -1.81, "RPBE": -1.47}], "agreement": {"margin": 0.05, "all methods but RPBE": {"on_each_member's_sign": {"agree": 2, "disagree": 0}, "on_each_pair's_order": {"agree": 1, "disagree": 0}}, "all methods": {"on_each_member's_sign": {"agree": 2, "disagree": 0}, "on_each_pair's_order": {"agree": 0, "disagree": 0, "too_close_to_tell": 1}}, "r²SCAN+rVV10 against rev-vdW-DF2": {"on_each_member's_sign": {"agree": 2, "disagree": 0}, "on_each_pair's_order": {"agree": 1, "disagree": 0}, "mean_difference": -0.105, "mean_absolute_difference_as_percent_of_the_mean_size": 6.7, "mean_absolute_difference_in_changes_between_members_as_percent_of_their_mean_size": 13.5}, "optB88-vdW against rev-vdW-DF2": {"on_each_member's_sign": {"agree": 2, "disagree": 0}, "on_each_pair's_order": {"agree": 1, "disagree": 0}, "mean_difference": -0.065, "mean_absolute_difference_as_percent_of_the_mean_size": 4.2, "mean_absolute_difference_in_changes_between_members_as_percent_of_their_mean_size": 2.7}, "RPBE against rev-vdW-DF2": {"on_each_member's_sign": {"agree": 2, "disagree": 0}, "on_each_pair's_order": {"agree": 0, "disagree": 0, "too_close_to_tell": 1}, "mean_difference": 0.12, "mean_absolute_difference_as_percent_of_the_mean_size": 10.2, "mean_absolute_difference_in_changes_between_members_as_percent_of_their_mean_size": 86.5}}}, {"quantity": "the barrier, as the rise from the reactants to the highest of them, the top and the products, in eV", "methods_and_checks": ["Plane-wave PAW DFT. rev-vdW-DF2 made the structures and vibrations, from starts that learned potentials proposed, and r²SCAN+rVV10, optB88-vdW and RPBE are single points on those structures. optB88-vdW is close kin to rev-vdW-DF2, so their agreement shows little, and RPBE has no dispersion, so it binds large fragments too weakly. A star marks what is adsorbed. Each fragment is alone in its cell on a clean face, where a film that grows is crowded and rough. Energies are electronic, with no zero-point energy unless they say so. Against 15 barriers of small molecules on Ru, Rh, Ir and NiAl, derived from measurements (three are those of functionals that match molecular beams, one of them RPBE), the mean absolute error was 0.41 eV (46% of the mean size) in rev-vdW-DF2, 0.50 (55%) in r²SCAN+rVV10, 0.35 (39%) in optB88-vdW and 0.16 (18%) in RPBE. On average rev-vdW-DF2 put the 7 from the gas 0.56 eV (77%) too low, the 5 splittings on the surface 0.29 eV (31%) too low and the 3 recombinations 0.28 eV (22%) too high. In rev-vdW-DF2, 29 differences between them of over 0.2 eV (0.87 on average) were 58% off, and 86% had the right sign. So rev-vdW-DF2 missed our pass mark (0.2 eV and 25%, with differences under 50% off and 85% right in sign). RPBE met it. Trends between faces are barely tested. No measured case had a halogen, a precursor or a large ligand, or was on Mo or a silicide."], "members": [{"member": "θ-CuAl₂(001)", "rev-vdW-DF2": 0.4, "r²SCAN+rVV10": 0.5, "optB88-vdW": 0.41, "RPBE": 0.46}, {"member": "θ-CuAl₂(101)", "rev-vdW-DF2": 0.43, "r²SCAN+rVV10": 0.49, "optB88-vdW": 0.41, "RPBE": 0.59}], "agreement": {"margin": 0.05, "all methods but RPBE": {"on_each_member's_sign": {"agree": 2, "disagree": 0}, "on_each_pair's_order": {"agree": 0, "disagree": 0, "too_close_to_tell": 1}}, "all methods": {"on_each_member's_sign": {"agree": 2, "disagree": 0}, "on_each_pair's_order": {"agree": 0, "disagree": 0, "too_close_to_tell": 1}}, "r²SCAN+rVV10 against rev-vdW-DF2": {"on_each_member's_sign": {"agree": 2, "disagree": 0}, "on_each_pair's_order": {"agree": 0, "disagree": 0, "too_close_to_tell": 1}, "mean_difference": 0.08, "mean_absolute_difference_as_percent_of_the_mean_size": 19.3, "mean_absolute_difference_in_changes_between_members_as_percent_of_their_mean_size": null}, "optB88-vdW against rev-vdW-DF2": {"on_each_member's_sign": {"agree": 2, "disagree": 0}, "on_each_pair's_order": {"agree": 0, "disagree": 0, "too_close_to_tell": 1}, "mean_difference": -0.005, "mean_absolute_difference_as_percent_of_the_mean_size": 3.6, "mean_absolute_difference_in_changes_between_members_as_percent_of_their_mean_size": null}, "RPBE against rev-vdW-DF2": {"on_each_member's_sign": {"agree": 2, "disagree": 0}, "on_each_pair's_order": {"agree": 0, "disagree": 0, "too_close_to_tell": 1}, "mean_difference": 0.11, "mean_absolute_difference_as_percent_of_the_mean_size": 26.5, "mean_absolute_difference_in_changes_between_members_as_percent_of_their_mean_size": null}}}]}